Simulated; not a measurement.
{"formula": "Ru2TiSi", "space_group": "Fm-3m", "property": "relaxed structure and ground state", "method": {"name": "AM05", "program": "VASP 6.6.1", "in_general": "The crystal is relaxed with density functional theory in VASP, a plane-wave PAW code, using AM05, a GGA functional, with spin. DFT starts from a learned potential's guess (PET-MAD or PET-OMat) where that lies near the starting structure, and from the starting structure too where the guess goes far. A few collinear magnetic orders are tried wherever a moment survives, and the relaxation keeps the starting symmetry unless such an order lowers it. All this is at 0 K, for perfectly ordered crystals, without zero-point energy, spin–orbit coupling, a Hubbard U or long-range dispersion forces. VASP gives the energies, forces and stresses, and our own optimiser moves the atoms and the cell, with the stress corrected for the finite cutoff."}, "values": {"volume_Å3_per_atom": 13.02, "density_g_per_cm3": 8.87, "formation_energy_eV_per_atom": -0.936, "band_gap_eV": 0.0, "magnetic_order": "none"}, "structure": {"cell": {"a": 5.927}, "sites": [["Ru", "8c", 0.25, 0.25, 0.25], ["Ti", "4a", 0, 0, 0], ["Si", "4b", 0.5, 0.5, 0.5]], "relaxed_in": "AM05", "starting_structure": "a calculated one from the Materials Cloud three-dimensional crystals database, as copied in the data set Massive Atomic Diversity", "before_relaxation": {"space_group": "Fm-3m", "cell": {"a": 5.933}, "sites": [["Ru", "8c", 0.25, 0.25, 0.25], ["Ti", "4a", 0, 0, 0], ["Si", "4b", 0.5, 0.5, 0.5]]}}, "notes_on_the_results": {"notes": ["Relaxed Ru₂TiSi: space group Fm-3m, 4 atoms in the primitive cell, 13.02 Å³ per atom, 8.87 g/cm³", "Neighbours: Ru has 4 Si at 2.57 Å, 4 Ti at 2.57 Å and 6 Ru at 2.96 Å. Ti has 8 Ru at 2.57 Å and 6 Si at 2.96 Å. Si has 8 Ru at 2.57 Å and 6 Ti at 2.96 Å.", "Formation energy: −0.936 eV per atom, from hcp Ru (space group P6_3/mmc), ω-Ti (space group P6/mmm; AM05 puts this form 16 meV per atom lower than hcp Ti) and Si (space group Fd-3m).", "Magnetism: no moments. No lower state came from starting with parallel spins.", "Band gap (AM05): none, as the valence and conduction bands overlap, by at least 0.20 eV. The density of states at the Fermi level, averaged over about 0.1 eV, is 0.03 per eV per atom."]}, "run_times": {"this_calculation": ["The learned potential PET-MAD, first guess at the structure, which DFT may not use (4 atoms): 12 s on 4 vCPUs (Intel Xeon).", "VASP, AM05 single point, 3 runs (4 atoms, light settings): from 14 s (432 k-points) to 23 s (432 k-points, spin-polarised) on 16 vCPUs, summing to 56 s.", "The learned potential PET-OMat, finite-difference Hessian to precondition DFT's relaxation, 2 runs (4 atoms): 5 to 7 s each on 4 vCPUs (AMD EPYC).", "VASP, AM05 relaxation, 2 runs (4 atoms, 3 steps): 42 s (7×7×7 k-mesh) and 56 s (13×13×13 k-mesh) on 16 vCPUs (Intel Xeon).", "VASP, AM05 single point with band energies (4 atoms, 1,024 k-points, bands at 261 k-points): 30 s on 16 vCPUs (Intel Xeon).", "Together these used 51 vCPU-minutes."]}}